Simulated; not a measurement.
{"subject": "Segregation of W in place of Si to the (131) twin boundary of TiSi2 (C54)", "series": ["Guests in place of Si at the (131) twin boundary of TiSi2 (C54), in which the guest changes", "W in place of Si at the grain boundaries of TiSi2 (C54), in which the boundary changes"], "method": "Plane-wave PAW r²SCAN, at a cutoff of 360 eV, with no spin–orbit coupling, zero-point energy or entropy. The periodic cell has 144 sites and one guest for every 0.73 nm² of the boundary, 8.3 Å from its images. Its size is fixed, and its second boundary, whose atoms are held, is 13.7 Å away. The learned potential PET-MAD proposed forms at the boundary from 75 starts. r²SCAN relaxed 7 of those forms, mostly the likeliest to be lowest. The perfect crystal, in a cell of 96 sites, was searched likewise. Throughout, the perfect crystal included, the guest replaces one Si atom. It may prefer another sort of site, which isn't compared here. A guest beside a vacancy wasn't tried, and a large one may lie lower there. Relaxations ran to 0.015 eV/Å, looser than the program's default, on 5 k-points with a Gaussian smearing of 0.25 eV. Each energy is a single point on 27 k-points, at a smearing of 0.15 eV, with a search for lower electronic states, extrapolated to no smearing. In those the program solves a few k-points and interpolates to the rest, which isn't its default, and the search's trials take a coarser mesh. The other cells' meshes are about as dense. The other methods are such single points on r²SCAN's lowest structures, scaled to their own volume of TiSi2: PBEsol (330 eV, lengths × 0.996) and RPBE (330 eV, lengths × 1.0114). Neighbours are an element's atoms up to 1.25 times as far as its nearest. A segregation energy is a form's energy less that of the guest's lowest form in the perfect crystal, so a negative one means that the boundary binds it. Whether the guest would dissolve or precipitate isn't tested.", "known_errors": "In our tests on 6 cases in conducting compounds, twice the area moved the lowest segregation energy by 0.03 eV on average (3% of the mean size, and at most 0.05 eV), and the change in the work of separation by 0.02 eV on average (2% of the mean size, and at most 0.03 eV). Harder searches on other potentials found a form over 0.05 eV lower, in the bulk or at the boundary, in 1 of 20 random cases, and on the faces in 1 of 20. The wider cells were of NiAl, RuAl and TiN, the searches were in those, ZrN and TaN, and neither had a silicide or an antisite.", "lab_check": "Too few measurements could be compared to pass or fail our segregation energies in conducting compounds. Against the only one, a loosely measured free energy in NiAl, r²SCAN bound the guest too strongly, by 438% of the measured size.", "clean_boundary": {"method": "r²SCAN", "crystal": "C54", "disorientation_deg": 66.71, "energy_J_m2": 0.543, "excess_volume_A": -0.03, "work_of_separation_J_m2": 3.09, "roomiest_hole_radius_A": 1.89, "roomiest_hole_radius_in_the_bulk_A": 1.74, "repeat_in_coincidence_cells": 1, "found_by": "A search of 1,175 trials on interatomic potentials, ranked by the learned PET-MAD, varied the grains' slide, the boundary's number of atoms and its repeat, at the crystal's composition. r²SCAN relaxed the lowest candidates, and this is the lowest of those that ended soundly, or the simplest that ties with it."}, "in_the_perfect_crystal": [{"form": "in place of Si", "r²SCAN": {"site_without_the_guest": {"neighbours": "5 Si at a mean 2.66 Å and 5 Ti at a mean 2.67 Å", "Voronoi_volume_A3": 13.9}, "guest_to_neighbours_A": {"Ti": [2.58, 2.58, 2.64, 2.84, 2.85], "Si": [2.6, 2.61, 2.67, 2.67, 2.77, 2.99, 3.0]}, "guest_Voronoi_volume_A3": 14.1, "largest_move_of_the_host_A": 0.12, "guest_Bader_charge_e": -0.29}}], "at_the_boundary": [{"form": "in place of Si, 0.4 Å from the plane", "such_places_per_nm2": 2.74, "r²SCAN": {"site_without_the_guest": {"neighbours": "6 Si at a mean 2.68 Å and 4 Ti at a mean 2.67 Å", "Voronoi_volume_A3": 14.1}, "guest_off_that_site_A": 1.0, "guest_to_neighbours_A": {"Si": [2.42, 2.5, 2.52, 2.55, 2.58, 2.88, 2.94], "Ti": [2.72, 2.93, 2.96, 3.29, 3.36]}, "guest_Voronoi_volume_A3": 14.8, "largest_move_of_the_host_A": 0.57, "guest_Bader_charge_e": -0.13, "segregation_energy_eV": -0.92}}, {"form": "in place of Si, 0.9 Å from the plane (the roomiest site)", "such_places_per_nm2": 2.74, "r²SCAN": {"site_without_the_guest": {"neighbours": "5 Si at a mean 2.64 Å and 4 Ti at a mean 2.63 Å", "Voronoi_volume_A3": 14.2}, "guest_off_that_site_A": 0.54, "guest_to_neighbours_A": {"Si": [2.45, 2.56, 2.57, 2.57, 2.65, 2.8, 2.82], "Ti": [2.59, 2.61, 2.96, 2.97, 3.24]}, "guest_Voronoi_volume_A3": 13.9, "largest_move_of_the_host_A": 0.52, "guest_Bader_charge_e": -0.24, "segregation_energy_eV": -0.6}}, {"form": "in place of Si, 1.4 Å from the plane", "such_places_per_nm2": 2.74, "r²SCAN": {"site_without_the_guest": {"neighbours": "6 Si at a mean 2.67 Å and 4 Ti at a mean 2.64 Å", "Voronoi_volume_A3": 13.8}, "guest_off_that_site_A": 0.46, "guest_to_neighbours_A": {"Si": [2.49, 2.5, 2.55, 2.7, 2.78, 2.79, 2.81, 3.1], "Ti": [2.65, 2.74, 2.77, 3.01]}, "guest_Voronoi_volume_A3": 14.2, "largest_move_of_the_host_A": 0.41, "guest_Bader_charge_e": -0.13, "segregation_energy_eV": -0.55}}, {"form": "in place of Si, 0.4 Å from the plane", "such_places_per_nm2": 2.74, "r²SCAN": {"site_without_the_guest": {"neighbours": "5 Si at a mean 2.80 Å and 6 Ti at a mean 2.63 Å", "Voronoi_volume_A3": 14.1}, "guest_off_that_site_A": 0.35, "guest_to_neighbours_A": {"Ti": [2.59, 2.67, 2.72, 2.78, 2.83, 2.86], "Si": [2.68, 2.69, 2.72, 2.74, 2.76, 2.83]}, "guest_Voronoi_volume_A3": 14.5, "largest_move_of_the_host_A": 0.21, "guest_Bader_charge_e": -0.36, "segregation_energy_eV": -0.5}}, {"form": "in place of Si, 1.9 Å from the plane (the tightest site)", "such_places_per_nm2": 2.74, "r²SCAN": {"site_without_the_guest": {"neighbours": "6 Si at a mean 2.69 Å and 5 Ti at a mean 2.66 Å", "Voronoi_volume_A3": 13.6}, "guest_to_neighbours_A": {"Si": [2.52, 2.59, 2.6, 2.68, 2.76, 2.83], "Ti": [2.56, 2.57, 2.63, 2.82, 2.9]}, "guest_Voronoi_volume_A3": 13.8, "largest_move_of_the_host_A": 0.17, "guest_Bader_charge_e": -0.37, "segregation_energy_eV": -0.48}}, {"form": "in place of Si, 3.2 Å from the plane", "such_places_per_nm2": 2.74, "r²SCAN": {"site_without_the_guest": {"neighbours": "5 Si at a mean 2.63 Å and 5 Ti at a mean 2.66 Å", "Voronoi_volume_A3": 13.7}, "guest_to_neighbours_A": {"Ti": [2.58, 2.61, 2.63, 2.85, 2.86], "Si": [2.6, 2.6, 2.65, 2.66, 2.67, 2.92, 3.04]}, "guest_Voronoi_volume_A3": 13.9, "largest_move_of_the_host_A": 0.16, "guest_Bader_charge_e": -0.29, "segregation_energy_eV": -0.26}}], "lowest_form": {"segregation_energy_eV": {"r²SCAN": -0.92, "PBEsol": -0.83, "RPBE": -0.82}, "agreement": "The methods agree on the sign. In r²SCAN, PBEsol and RPBE the boundary binds the guest. They span 0.10 eV, or 11% of the largest."}, "cohesion": {"method": "The cell is parted at the weakest cut that was found for the clean boundary (others may be as weak) by 13 Å of vacuum, with a dipole correction, and relaxed. The change in the work of separation is the guest's energy on the faces less that in its lowest form at the boundary (Rice and Wang's measure), so a positive one strengthens it and a negative one embrittles it. This is ideal brittle parting, with no plasticity, and it matters only as far as the guest gathers there. r²SCAN relaxed 6 of the potential's forms on the faces.", "lab_check": "Too few measurements could be compared to pass or fail our changes to cohesion in conducting compounds. r²SCAN had the right sign for 0 of 2 guests that mechanical tests find to strengthen NiAl's boundaries, or for 2 of 2 with the guest left where the cut finds it. No other compound was checked.", "with_the_guest_in_its_lowest_form_on_or_just_under_either_face": {"form": "in place of Si, 0.4 Å beneath the outermost plane of a face that ends in Si and Ti, though open to the vacuum", "r²SCAN": {"site_without_the_guest": {"neighbours": "4 Ti at a mean 2.61 Å and 5 Si at a mean 2.76 Å"}, "guest_off_that_site_A": 0.74, "guest_to_neighbours_A": {"Si": [2.48, 2.51, 2.58, 2.63, 2.87], "Ti": [2.57, 2.63, 2.67, 3.22]}, "largest_move_of_the_host_A": 0.52, "guest_Bader_charge_e": -0.35, "change_in_work_function_eV": 0.14, "segregation_energy_eV": -0.79}, "change_in_work_of_separation_eV_per_guest": {"r²SCAN": 0.13, "PBEsol": 0.08, "RPBE": 0.1}, "at_this_coverage": {"r²SCAN": {"J_m2": 0.03, "percent_of_the_clean_work": 0.9}}, "agreement": "The methods agree on the sign. In r²SCAN, PBEsol and RPBE it raises the work of separation of the boundary. They span 0.05 eV, or 38% of the largest."}, "with_the_guest_left_where_that_cut_finds_it": {"form": "in place of Si, 0.5 Å beneath the outermost plane of a face that ends in Si and Ti, though open to the vacuum", "r²SCAN": {"site_without_the_guest": {"neighbours": "4 Si at a mean 2.57 Å and 3 Ti at a mean 2.70 Å"}, "guest_off_that_site_A": 0.69, "guest_to_neighbours_A": {"Si": [2.4, 2.47, 2.54, 2.6, 2.68, 2.96], "Ti": [2.66, 2.9, 3.0]}, "largest_move_of_the_host_A": 0.62, "guest_Bader_charge_e": -0.14, "change_in_work_function_eV": 0.04, "segregation_energy_eV": -0.65}, "change_in_work_of_separation_eV_per_guest": {"r²SCAN": 0.27, "PBEsol": 0.31, "RPBE": 0.27}, "at_this_coverage": {"r²SCAN": {"J_m2": 0.06, "percent_of_the_clean_work": 1.9}}, "agreement": "The methods agree on the sign. In r²SCAN, PBEsol and RPBE it raises the work of this parting, which isn't the easiest. They span 0.04 eV, or 13% of the largest."}}, "structure": {"about": "The lowest form at the boundary, relaxed in r²SCAN, in Å, from the guest outwards. The boundary is normal to z.", "cell": [[6.264, 7.484, 0.0], [-3.506, 7.484, 0.0], [0.0, 0.0, 27.433]], "atoms": "W 0.00 0.00 0.00; Si -2.21 0.59 0.80; Si -1.61 -0.41 -1.86; Si -0.57 -2.32 0.82; Si 0.98 -0.68 -2.25; Si 0.77 -0.69 2.37; Ti 1.94 -1.90 0.01; Si 2.77 0.40 0.67; Ti -0.16 1.76 -2.33; Si -0.69 2.86 -0.07; Ti -0.51 1.71 2.36; Ti -0.41 -2.79 -1.70; Ti 1.79 2.76 0.67; Ti -2.97 -1.71 0.02; Ti -1.73 -1.10 2.83; Si 2.29 2.29 -1.80; Si 3.36 -0.41 -1.72; Si 1.96 1.36 3.00; Si -2.58 2.36 -1.79; Si 2.07 -3.13 -2.37; Ti 3.15 -1.18 2.90; Si -2.98 1.39 3.01; Si 1.81 -3.30 2.38; Ti 2.21 0.69 -3.97; Si -1.52 -1.78 -3.98; Si -4.03 -0.68 -2.17; Si -0.25 0.28 -4.62; Ti 0.38 -4.61 0.67; Si -0.64 -3.61 2.91; Si -0.47 0.20 4.66; Si -2.08 -4.21 -0.08; Ti -2.69 0.70 -3.92; Si -4.20 -0.71 2.26; Si -2.84 -3.13 -2.34; Si 0.75 3.86 2.88; Ti 0.96 4.62 -1.69; Si -3.08 -3.26 2.34; Ti 0.91 -2.17 -4.59; Ti 0.69 -2.28 4.62; Si 1.02 3.18 -4.06; Si 0.87 5.24 0.79; Si 3.37 -1.80 -4.00; Si 1.97 -0.14 5.19; Si -1.43 2.82 -4.58; Si -1.64 2.74 4.63; Ti 0.81 2.34 5.21; Si -0.36 -4.29 -4.05; Si -2.92 -0.14 5.15; Si -1.75 -2.65 5.21; Si 3.24 2.74 4.61; Ti -1.54 -5.65 -2.28; Si 3.46 2.82 -4.56; Si 4.39 0.20 4.66; Ti -1.92 -5.75 2.26; Si 4.64 0.29 -4.59; Si 1.01 1.68 -6.26; Si 2.17 -0.83 -6.32; Si -0.93 -6.80 0.03; Si -2.70 -0.83 -6.32; Si -0.27 -1.19 -6.83; Si -0.45 -1.26 6.86; Si -0.37 4.82 5.23; Ti -1.43 1.29 -6.86; Ti -1.63 1.21 6.90; Ti 2.06 5.21 4.62; Ti -1.54 -3.33 -6.30; Ti -0.59 -5.15 5.21; Ti 2.30 5.30 -4.60; Ti -0.16 4.16 -6.29; Si 0.81 0.82 7.52; Ti 3.26 1.22 6.91; Ti 3.46 1.29 -6.84; Si 0.90 -3.72 -6.90; Ti 1.99 -1.66 7.49; Si 0.71 -3.80 6.95; Si 2.08 3.69 6.94; Si -0.35 3.34 7.45; Si 2.28 3.76 -6.89; Ti -2.89 -1.65 7.47; Si -0.36 -5.80 -6.26; Si -4.07 0.82 7.52; Ti 0.98 0.16 -8.58; Si -1.73 -4.13 7.45; Si -0.17 2.63 -8.61; Si 2.16 -2.32 -8.54; Si -1.46 -0.24 -9.14; Si -2.73 -2.32 -8.54; Si 0.92 6.23 6.85; Si -1.59 -0.30 9.20; Si 1.12 6.30 -6.81; Ti -3.90 0.16 -8.57; Ti -0.29 -2.71 -9.11; Ti -0.44 -2.78 9.16; Si 2.27 2.29 -9.09; Si 2.10 2.22 9.17; Si -2.61 2.29 -9.09; Si 0.87 -0.65 9.69; Si 3.43 -0.24 -9.13; Si 3.30 -0.29 9.20; Si -2.78 2.22 9.17; Ti -0.33 1.85 9.79; Si -1.55 -4.86 -8.60; Ti 1.09 4.77 -9.11; Ti 0.94 4.70 9.17; Si 2.00 -3.17 9.76; Si -4.02 -0.65 9.69; Si -2.88 -3.16 9.76; Si -0.22 1.13 -10.81; Si 0.98 -1.40 -10.87; Ti -1.71 -5.64 9.79; Ti -1.38 3.63 -10.87; Si -1.46 -1.73 -11.36; Si -3.90 -1.40 -10.87; Ti 2.23 0.74 -11.47; Si -1.59 -1.86 11.46; Ti 2.07 0.68 11.54; Ti -2.66 0.74 -11.47; Si -0.38 0.20 11.81; Ti -2.76 -3.86 -10.87; Ti -2.81 0.68 11.54; Si 1.05 3.20 -11.42; Si 3.43 -1.73 -11.36; Si 0.97 3.14 11.59; Si 3.29 -1.86 11.46; Si -0.32 -4.29 -11.42; Ti 0.87 -2.17 12.00; Si -1.50 2.94 11.92; Si -0.41 -4.35 11.59; Si -1.59 -6.35 -10.81; Si 4.51 0.20 11.81; Si 3.38 2.94 11.92; Ti -0.18 -0.37 -13.13; Si 0.91 -2.84 -12.96; Ti 2.25 5.31 12.00; Si -1.34 2.02 -13.16; Si 3.55 2.02 -13.16; Si 1.06 1.83 -13.64; Si 2.30 -0.88 -13.68; Si -2.58 -0.88 -13.68; Si 2.29 4.64 -12.96; Ti -1.52 -3.27 -13.67; Ti -0.14 4.21 -13.67; Si -0.32 -5.66 -13.64; Ti 1.20 7.12 -13.13"}, "run_times": ["relaxations with the learned potential PET-MAD, which propose the guest's sites, 3 runs (96 to 144 atoms): 199 to 446 s each on 16 vCPUs (AMD EPYC).", "r²SCAN relaxation, 22 runs (96 to 144 atoms): 70 to 552 s each on 8 vCPUs (AMD EPYC, AMD EPYC 9755, Intel Xeon).", "r²SCAN single point, with a search for lower electronic states, in the DFT code, 2 runs (96 atoms): 284 to 375 s each on 8 vCPUs (AMD EPYC, Intel Xeon).", "PBEsol stresses of the perfect crystal, for its lattice, in the DFT code (6 atoms): 76 s on 16 vCPUs (AMD EPYC).", "PBEsol single point, with a search for lower electronic states, in the DFT code, 2 runs (96 atoms): 219 to 220 s each on 8 vCPUs (AMD EPYC).", "RPBE stresses of the perfect crystal, for its lattice, in the DFT code (6 atoms): 59 s on 16 vCPUs (AMD EPYC).", "RPBE single point, with a search for lower electronic states, in the DFT code, 2 runs (96 atoms): 164 to 182 s each on 8 vCPUs (AMD EPYC, Intel Xeon).", "r²SCAN single point, with a search for lower electronic states, in the DFT code, 2 runs (144 atoms): 28 to 53 s each on one H200.", "r²SCAN single point, with a search for lower electronic states, in the DFT code, 9 runs (144 atoms): 418 to 1,537 s each on 16 vCPUs (AMD EPYC 9755, Intel Xeon).", "PBEsol single point, with a search for lower electronic states, in the DFT code (144 atoms): 312 s on 16 vCPUs (Intel Xeon).", "PBEsol single point, with a search for lower electronic states, in the DFT code (144 atoms): 16 s on one H200.", "RPBE single point, with a search for lower electronic states, in the DFT code (144 atoms): 440 s on 16 vCPUs (Intel Xeon).", "RPBE single point, with a search for lower electronic states, in the DFT code, 2 runs (144 atoms): 17 to 21 s each on one H200.", "PBEsol single point, with a search for lower electronic states, in the DFT code, 3 runs (144 atoms): 22 to 26 s each on one H100.", "RPBE single point, with a search for lower electronic states, in the DFT code, 2 runs (144 atoms): 27 to 42 s each on one H100."]}